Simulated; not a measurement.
{"molecule": "HN3", "what": "The cross section and rate for the ionisation of hydrazoic acid by electrons, with its polarisability, in the gas", "formula": "HN3", "smiles": "[N-]=[N+]=N", "about": "Each species is calculated as one molecule in vacuum, in its lowest form found. Molecules are chosen to fill series, and some have never been made.", "series": ["The ions of the imines X=NH, in the gas"], "method": {"structure": "The lowest form found of the neutral, a singlet, from starts that the learned potential OrbMol-v2 proposed. It was relaxed in ωB97X-D3(BJ), in PySCF.", "cross_section": "The binary-encounter-Bethe (BEB) model of Kim and Rudd (Phys. Rev. A 50, 3954), a formula with no fitted constant, on the binding and kinetic energies of Hartree–Fock orbitals from PySCF 2.15.1. Those are in def2-TZVP. The level with the largest share (100%) of the orbital that ωB97X-D3(BJ)'s ion lacks is moved to ωB97M-V's vertical ionisation energy, as is any that lies above that, and the others keep Hartree–Fock's energies, which are often too deep. The rates depend strongly on those levels, so they're rougher than the peak. It's the total over all the ions that a collision gives, but leaves out excitation followed by autoionisation. Orbitals of like energies are listed together.", "on_G₀W₀'s_levels": "The same sum, on ωB97X-D3(BJ)'s orbitals in that basis, with their binding energies from PySCF's G₀W₀ (density-fitted, by analytic continuation), and with no level moved. Each estimates a band of the photoelectron spectrum, without spin–orbit coupling, though beyond about 20 eV a real band often breaks up into satellites. Levels that DFT puts deeper than 40 eV only keep DFT's energies, and are marked so. A level's make-up is Löwdin's, in the free atoms' orbitals.", "dipole_and_polarisability": "ωB97M-V without its VV10 term, in PySCF, with all electrons in x2c-TZVPPall and diffuse functions. The polarisability is the electronic part alone, from the dipole in small static fields."}, "checks_against_measurements": ["On 13 measured peak cross sections of main-group molecules (etchants, CO2 and halides of Si, Ga, Ge and Sn), BEB on Hartree–Fock's levels is off by a mean of 1.54 Å² (20.6%), and it misses the limits that were set beforehand (20% in values, 50% in their differences, and 85% of those with the right sign). Its mean signed error is -9.8%, and its largest is 3.71 Å². Its differences between related molecules are 38% off, and 10 of the 11 that are clearly not zero have the right sign. On those 13, BEB on G₀W₀'s levels is off by 22.7%, and misses the limits too. On 7 more (alcohols, oxides of nitrogen and C2H2), which are too few to judge, the two are off by 12.5% and 20.6%, or 16.1% and 19.5% with a rough value for SiMe4.", "The rates, and the cross sections away from the peak, aren't checked.", "On 240 measured photoelectron bands up to 20 eV, of 50 small closed-shell molecules with no metal (matched in order), G₀W₀ is off by a mean of 0.24 eV (1.6%) and at most 1.0 eV, which passes the limit of 3% that was set beforehand. On 58 measured first bands of closed shells, many with heavy atoms, G₀W₀ is off by a mean of 0.15 eV (1.3%) and at most 0.5 eV, which passes the limit of 3% that was set beforehand. Radicals' aren't checked.", "On 16 measured polarisabilities (of hydrides, halides, three metallocenes and OsO4), ωB97M-V is off by a mean of 0.31 Å³ (3.6%), which passes the limit of 6% that was set beforehand, as do its trends. Its mean signed error is -2.2%, and its largest is 0.93 Å³. Its differences between related molecules are 11% off, and 23 of the 23 that are clearly not zero have the right sign."], "vertical_ionisation_energy_eV": {"ωB97M-V": 10.7, "PBE0-D3(BJ)": 10.74, "r²SCAN-D4": 10.73, "B2GP-PLYP-D3(BJ)": 10.91, "CCSD(T)": 10.79}, "Hartree–Fock_orbitals_[binding_eV,kinetic_eV,electrons]": [[11.0, 46.2, 2, "moved to the ionisation energy"], [12.8, 47.9, 2], [18.3, 55.2, 2], [19.3, 43.8, 2], [19.4, 50.1, 2], [22.5, 49.6, 2], [35.1, 61.2, 2], [41.3, 66.4, 2], [427.0, 602.0, 6]], "BEB_cross_section_Å²": {"12 eV": 0.117, "15 eV": 0.512, "20 eV": 1.21, "30 eV": 2.69, "50 eV": 4.15, "70 eV": 4.65, "100 eV": 4.74, "200 eV": 4.01, "500 eV": 2.48, "1000 eV": 1.53}, "its_peak": {"eV": 90, "Å²": 4.75}, "BEB_rate_coefficient_for_Maxwellian_electrons_m³_per_s": {"kT = 2 eV": {"value": 7.4e-17, "with_the_methods'_highest_and_lowest_ionisation_energies": [6.6e-17, 7.4e-17]}, "kT = 3 eV": {"value": 6.6e-16, "with_the_methods'_highest_and_lowest_ionisation_energies": [6.1e-16, 6.6e-16]}, "kT = 5 eV": {"value": 4.7e-15, "with_the_methods'_highest_and_lowest_ionisation_energies": [4.5e-15, 4.7e-15]}, "kT = 10 eV": {"value": 2.7e-14, "with_the_methods'_highest_and_lowest_ionisation_energies": [2.6e-14, 2.7e-14]}}, "on_G₀W₀'s_levels": {"G₀W₀_levels_[binding_eV,kinetic_eV,electrons,make-up]": [[10.8, 48.4, 2, "99% N 2p"], [12.3, 49.9, 2, "83% N 2p"], [16.1, 58.2, 2, "58% N 2p, 38% N 2s"], [17.7, 45.5, 2, "96% N 2p"], [17.7, 50.6, 2, "82% N 2p"], [20.8, 48.7, 2, "55% N 2p, 22% H 1s"], [30.4, 63.0, 2, "54% N 2p, 40% N 2s"], [35.8, 67.4, 2, "77% N 2s, 20% N 2p"], [395.1, 601.3, 6, "100% N 1s", "DFT's"]], "BEB_cross_section_Å²": {"12 eV": 0.104, "15 eV": 0.531, "20 eV": 1.4, "30 eV": 3.03, "50 eV": 4.62, "70 eV": 5.13, "100 eV": 5.2, "200 eV": 4.38, "500 eV": 2.69, "1000 eV": 1.66}, "its_peak": {"eV": 88, "Å²": 5.23}, "BEB_rate_coefficient_for_Maxwellian_electrons_m³_per_s": {"kT = 2 eV": 7.7e-17, "kT = 3 eV": 7.1e-16, "kT = 5 eV": 5.2e-15, "kT = 10 eV": 3e-14}, "agreement": "Its first level, at 10.78 eV, is 1% above ωB97M-V's vertical ionisation energy. Its peak is 10% above that on Hartree–Fock's levels, and its rate at kT = 3 eV is 8% above theirs."}, "in_ωB97M-V": {"dipole_moment_D": 1.69, "mean_polarisability_Å³": 3.79}, "atoms_in_ωB97X-D3(BJ)_Å": "N 0.000 0.000 0.000; N -1.085 0.218 0.172; N -2.237 0.604 0.405; H -2.889 -0.153 0.210", "run_times": ["ωB97X-D3(BJ) relaxations of a neutral species, with its vibrations, and its single points in four functionals and with spin–orbit coupling, and its ions at that structure, its Hartree–Fock orbitals and its dipole in small fields, in PySCF (4 atoms): 55 s on 4 vCPUs (AMD EPYC).", "ωB97X-D3(BJ) single points of a neutral and its cation, with the neutral's Hartree–Fock orbitals and G0W0 levels, in PySCF (4 atoms): 13 s on 4 vCPUs (AMD EPYC)."]}